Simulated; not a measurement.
{"formula": "FeNi4Cu2", "space_group": "C2/m", "property": "magnetic moments under pressure", "method": {"name": "r²SCAN, from cells of slightly less and more volume with the shape and atoms relaxed, at 0 K", "program": "dft", "known_error": "In our tests of r²SCAN on three strongly magnetic metals, the net moment's fall with pressure was within 12% of the measured one in two of them, but three times too small in YFe₂, and in 29 crystals whose d ln m/d ln V was 1 or more, another meta-GGA found no magnetic order in half, and typically differed by a factor of two in the rest."}, "notes": ["The remaining notes are on the crystal's structure and ground state.", "r²SCAN puts the magnetic metals Cr, Fe and Co too low in energy beside many of their compounds, so one that has been made can seem unstable, most of all where that element is among its competing phases.", "r²SCAN can give a metal moments that are too large, or that the real one lacks, and can choose the wrong order."], "structure": {"cell": {"a": 7.935, "b": 3.474, "c": 5.614, "beta": 98.01}, "sites": [["Fe", "2a", 0, 0, 0], ["Ni", "4i", 0.2855, 0, 0.8637], ["Ni", "4i", 0.4309, 0, 0.2852], ["Cu", "4i", 0.1448, 0, 0.4304]], "relaxed_in": "r²SCAN", "starting_structure": "a calculated one from the Alexandria database"}, "values": {"log_moment_slope_with_log_volume": 0.68, "hydrostatic_bulk_modulus_GPa": 195}, "ground_state": {"method": "r²SCAN", "program": "dft", "energy_above_hull_meV_per_atom": 82, "magnetic_order": "ferromagnetic"}, "notes_on_the_results": {"notes": ["With 2% less and more volume (steps of 0.02 in ln V), and the shape and atoms relaxed, in the same magnetic order, the pressure changes by +4.09 and −3.71 GPa, which is a bulk modulus of 195 GPa. Each 1% of volume changes a by 0.33%, b by 0.31% and c by 0.35%, and the angles too.", "The integral of the spin density's size, which is 0.92 μB per atom, changes by −1.37% when squeezed and by +1.35% when stretched, so d ln m/d ln V is 0.68. The net moment changes by −0.064 and +0.062 μB per formula unit."]}, "run_times": {"this_property": ["r²SCAN relaxation in a fixed cell, 9 runs (7 atoms, 1,280 k-points, spin-polarised): from 22 s (1 step) to 46 s (3 steps) on 16 vCPUs, summing to 5.0 min."]}}